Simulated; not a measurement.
{"formula": "Sr3LaPd8", "space_group": "R3m", "property": "electric field gradients and quadrupole couplings", "method": {"name": "r²SCAN", "program": "our DFT code", "known_error": "In our tests on 74 crystals, 83 quadrupole couplings of various elements lay typically 10% from the measured ones, and within 25% four times in five, though small ones can be far off."}, "notes": ["The gradients are for atoms at rest. Vzz is the tensor's principal value of largest size. A coupling is the size of eQVzz/h, for the isotope's tabulated quadrupole moment Q (Stone, IAEA, INDC(NDS)-0833, 2021). A site's number counts its element's sites in the structure's order."], "caution": "Some of these results are doubtful; see the notes after them.", "values": {"sites": {"Sr1": {"Vzz_1e21_V_per_m2": 0.01}, "Sr2": {"Vzz_1e21_V_per_m2": -0.12, "asymmetry": 0.0, "isotope": "87Sr", "quadrupole_coupling_size_MHz": 0.914, "highest_NQR_line_MHz": 0.152}, "Sr3": {"Vzz_1e21_V_per_m2": 0.08, "asymmetry": 0.0, "isotope": "87Sr", "quadrupole_coupling_size_MHz": 0.578, "highest_NQR_line_MHz": 0.096}, "La": {"Vzz_1e21_V_per_m2": 0.32, "asymmetry": 0.0, "Vzz_axis": "along c (towards a neighbouring Sr)", "isotope": "139La", "quadrupole_coupling_size_MHz": 1.6, "highest_NQR_line_MHz": 0.343}, "Pd1": {"Vzz_1e21_V_per_m2": -13.1, "asymmetry": 0.0, "isotope": "105Pd", "quadrupole_coupling_size_MHz": 209, "highest_NQR_line_MHz": 62.8}, "Pd2": {"Vzz_1e21_V_per_m2": -11.7, "asymmetry": 0.0, "isotope": "105Pd", "quadrupole_coupling_size_MHz": 187, "highest_NQR_line_MHz": 56.2}, "Pd3": {"Vzz_1e21_V_per_m2": -12.6, "asymmetry": 0.18, "isotope": "105Pd", "quadrupole_coupling_size_MHz": 201, "highest_NQR_line_MHz": 59.9}, "Pd4": {"Vzz_1e21_V_per_m2": -12.3, "asymmetry": 0.16, "isotope": "105Pd", "quadrupole_coupling_size_MHz": 197, "highest_NQR_line_MHz": 58.7}}}, "structure": {"cell": {"a": 5.549, "c": 27.211}, "sites": [["Sr", "3a", 0, 0, 0], ["Sr", "3a", 0, 0, 0.1236], ["Sr", "3a", 0, 0, 0.4961], ["La", "3a", 0, 0, 0.6226], ["Pd", "3a", 0, 0, 0.3105], ["Pd", "3a", 0, 0, 0.8105], ["Pd", "9b", 0.1658, 0.8342, 0.895], ["Pd", "9b", 0.1676, 0.8324, 0.3927]], "relaxed_in": "r²SCAN", "starting_structure": "a calculated one from the Alexandria database"}, "ground_state": {"method": "r²SCAN", "program": "our DFT code", "energy_above_hull_meV_per_atom": 13, "magnetic_order": "none"}, "notes_on_the_results": {"notes": ["At La, a coarser mesh of k-points changes the gradient by 25%.", "The gradient at Pd1, Pd2, Pd3 and Pd4 is what is left of large parts that cancel. In our repeats of gradients over 0.3 × 10²¹ V/m² that passed our other checks, our DFT code's and VASP's sizes differed by over a quarter at 3 of 36 sites of Pd and 12 of 55 of Pt.", "At Sr1, Sr2, Sr3, Pd1, Pd2, Pd3 and Pd4, a coarser mesh of k-points may change the gradient by up to a quarter, or by 0.04 × 10²¹ V/m² where it is small.", "At Sr1 the asymmetry comes out as 0.00, and 87Sr's coupling and highest NQR line as 0.099 and 0.017 MHz. Only Vzz is given as a value, and it shows only that the gradient is near zero, since in a metal so small a one may be mostly the k-mesh's noise."]}, "run_times": {"this_property": ["Our DFT code, r²SCAN single point with electric field gradients (12 atoms, 864 k-points): 23 s on 16 vCPUs (AMD EPYC).", "Our DFT code, r²SCAN single point with electric field gradients (12 atoms, 392 k-points): 52 s on 4 vCPUs (AMD EPYC).", "Together these used 9.6 vCPU-minutes."]}}